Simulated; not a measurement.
{"formula": "SmDyNBrCl2", "space_group": "C2/m", "property": "orbital make-up of the electronic states", "method": {"name": "r²SCAN+rVV10, with Löwdin's projections of the states", "program": "our DFT code", "known_error": "In our tests on 61 crystals, our DFT code and VASP agreed within 0.05 eV on a centre and 1 point on a share nine times in ten, but another choice of orbitals often changes a share by 10 to 60% of itself, and typically moves a centre by 0.1 eV, or by 0.3 for an early metal's d and 0.7 for a metal's p."}, "notes": ["Our DFT code projects the states on free atoms' orbitals, made orthogonal by Löwdin's method, and our own script averages over energy, so counts and shares are approximate.", "A shell's centre is the mean energy of the middle 80% of its filled states, over all its element's atoms, and its marks are the means around their 10% and 90% points. Its count includes its share of the bonds, so a formally empty shell has one too.", "What a shell has below the lowest energy that is counted, as in the 2s bands of N, O and F, is left out, so its count can be short.", "Energies are from the valence-band top, and states are counted down to −12 eV. A shell may have gaps between its marks, so its centre is a mean and needn't be a level. Weight in a distant band can pull a mark far out, and the centre too.", "The shares of the highest filled and the lowest empty state are means over any states that are degenerate with them. Those within 0.3 eV can differ, since a flatter band nearby can outweigh that state.", "The rest of the states lies in shells that aren't named, such as most elements' outer s, or in no orbital, as between the atoms. Most metals' empty p shells aren't projected on, so their neighbours' counts and shares take in part of that weight.", "The d shells of Sm and Dy are wide enough to take in part of the neighbours' states, so their weight in the filled states can be too high.", "These states are calculated without spin–orbit coupling, which would split Br 4p.", "The remaining notes are on the crystal's structure and ground state.", "Sm and Dy are calculated as trivalent, with their 4f electrons held in the core, so those moments and levels are left out. Their PAW files are pslibrary's, regenerated with an added f projector that was set by agreement with VASP.", "Sm's empty 4f level may really lie below the conduction band, and narrow the gap.", "The gap in r²SCAN+rVV10 is usually too narrow, unless a real 4f level lies inside it."], "caution": "The crystal's structure or ground state is in some doubt; see the notes after the results.", "values": {"filled_shells": {"Sm 5d": {"electrons_per_atom": 1.6, "centre_eV": -2.57, "lower_mark_eV": -7.4, "upper_mark_eV": -0.8}, "Dy 5d": {"electrons_per_atom": 1.6, "centre_eV": -2.87, "lower_mark_eV": -8.3, "upper_mark_eV": -0.8}, "N 2p": {"electrons_per_atom": 4.1, "centre_eV": -1.09, "lower_mark_eV": -2.4, "upper_mark_eV": -0.5}, "Br 4p": {"electrons_per_atom": 5.4, "centre_eV": -2.37, "lower_mark_eV": -3.5, "upper_mark_eV": -1.4}, "Cl 3p": {"electrons_per_atom": 5.4, "centre_eV": -3.71, "lower_mark_eV": -4.8, "upper_mark_eV": -2.5}}, "shares_within_0.3_eV_of_the_valence_band_top_percent": {"N 2p": 78, "Dy 5d": 7, "Sm 5d": 6, "Cl 3p": 5, "the rest": 4}, "shares_within_0.3_eV_of_the_conduction_band_bottom_percent": {"Dy 5d": 50, "Sm 5d": 20, "Cl 3p": 13, "N 2p": 3, "Br 4p": 1, "the rest": 13}, "shares_of_the_highest_filled_state_percent": {"N 2p": 81, "Dy 5d": 7, "Cl 3p": 5, "Sm 5d": 3, "the rest": 4}, "shares_of_the_lowest_empty_state_percent": {"Dy 5d": 49, "Sm 5d": 20, "Cl 3p": 14, "N 2p": 1, "the rest": 15}}, "structure": {"cell": {"a": 15.382, "b": 3.903, "c": 10.626, "beta": 117.94}, "sites": [["Sm", "4i", 0.1345, 0, 0.2874], ["Dy", "4i", 0.4096, 0, 0.0462], ["N", "4i", 0.4266, 0, 0.8485], ["Br", "4i", 0.3503, 0, 0.4815], ["Cl", "4i", 0.0603, 0, 0.7575], ["Cl", "4i", 0.2261, 0, 0.1087]], "relaxed_in": "r²SCAN+rVV10", "starting_structure": "a calculated one from the Open Quantum Materials Database"}, "ground_state": {"method": "r²SCAN+rVV10", "program": "our DFT code", "energy_above_hull_meV_per_atom": 0, "magnetic_order_without_4f_moments": "none"}, "notes_on_the_results": {"notes": ["The remaining notes are on the crystal's structure and ground state.", "The crystal's strongest bonds, judged by their lengths, formed layers before its relaxation, and now form a three-dimensional network."]}, "run_times": {"this_property": ["Our DFT code, r²SCAN+rVV10 single point with density of states (12 atoms, 7×7×7 k-mesh, 15×15×15 k-mesh for the density of states): 2.8 min on 16 vCPUs (Intel Xeon)."]}}